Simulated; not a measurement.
{"formula": "CrPtZn2", "space_group": "Fm-3m", "property": "relaxed structure and formation energy", "method": {"name": "r²SCAN", "program": "our DFT code", "known_error": "On magnetic metals in our tests, it missed measured formation enthalpies by 0.08 eV per atom and volumes by 2% on average. Its competing phases and elements may have used any of our builds. Put on one zero, their energies agreed within 0.13 meV per atom in nine of ten, but about one magnetic run in fifty ended in another state."}, "notes": ["A learned potential took the relaxation's first steps, and DFT finished it. No distortion of lower symmetry was looked for, except any that an order of spins or orbitals brings, so the crystal may be unstable against one.", "The values with spin–orbit coupling rest on a further run, with no atom moved and the spins started along c. All the others leave it out. In our tests on six compounds, our DFT code and VASP differed by 0.01 eV per atom on average in the coupling's effect on the formation energy.", "The hull is built from a list of measured and predicted phases of these elements, in the same method. Most of those were relaxed by a learned potential and then loosely by DFT, which in a few left the potential's cell as it was.", "In our tests the cohesive energies of 22 transition metals missed by 0.4 eV per atom on average, and a compound carries its elements' errors in proportion.", "The states at the Fermi level are averaged over about 0.1 eV.", "The formation energy is relative to antiferromagnetic bcc Cr, fcc Pt and hcp Zn.", "Our list of phases has no other structure of this formula, so none was compared.", "r²SCAN puts the magnetic metals Cr, Fe and Co too low in energy beside many of their compounds, so one that has been made can seem unstable, most of all where that element is among its competing phases. In our tests, the formation energies of CoSb, Co₂P, Zr₂Co, HfCo₂, FeGe, FeSi and Cr₃Si lay about 0.1 to 0.2 eV per atom above measured ones, but those of Pt's alloys with Cr or Fe (CrPt₃, FePt, FePt₃ and Fe₃Pt) lay about as far below.", "r²SCAN can give a metal moments that are too large, or that the real one lacks, and can choose the wrong order."], "caution": "Some of these results are doubtful; see the notes after them.", "values": {"formation_energy_eV_per_atom": -0.391, "energy_above_hull_meV_per_atom": 0, "cohesive_energy_eV_per_atom": 3.42, "band_gap_eV": 0.0, "states_at_fermi_level_per_eV_per_atom": 0.22, "unenhanced_sommerfeld_coefficient_mJ_per_K2_per_mol_of_atoms": 0.51, "density_g_per_cm3": 11.1, "volume_Å3_per_atom": 14.14, "magnetic_order": "antiferromagnetic", "kind_of_order_is_decided_in_this_method": true, "net_moment_μB_per_formula_unit": 0.0, "formation_energy_with_spin_orbit_eV_per_atom": -0.378, "band_gap_with_spin_orbit_eV": 0.0, "states_at_fermi_level_with_spin_orbit_per_eV_per_atom": 0.22, "dimensions_of_bonding": 3, "is_polar": false, "nearest_neighbours_Å": {"Cr–Zn": 2.64, "Pt–Zn": 2.64}, "neighbours": {"Cr": "8 Zn at 2.64 Å and 6 Pt at 3.05 Å", "Pt": "8 Zn at 2.64 Å and 6 Cr at 3.05 Å", "Zn": "4 Pt at 2.64 Å, 4 Cr at 2.64 Å and 6 Zn at 3.05 Å"}, "lowest_mixture_of_other_formulas": [{"formula": "PtZn2", "space_group": "Cmcm", "share_of_atoms": 0.75, "formation_energy_eV_per_atom": -0.512, "structure_is_from": "Alexandria"}, {"formula": "Cr", "share_of_atoms": 0.25}], "energy_above_that_mixture_meV_per_atom": -7}, "structure": {"cell": {"a": 6.093}, "sites": [["Cr", "4a", 0, 0, 0], ["Pt", "4b", 0.5, 0.5, 0.5], ["Zn", "8c", 0.25, 0.25, 0.25]], "relaxed_in": "r²SCAN", "before_relaxation": {"source": "a calculated one from the Open Quantum Materials Database", "space_group": "Fm-3m", "cell": {"a": 6.115}, "sites": [["Cr", "4a", 0, 0, 0], ["Pt", "4b", 0.5, 0.5, 0.5], ["Zn", "8c", 0.25, 0.25, 0.25]]}}, "notes_on_the_results": {"notes": ["In its magnetic order, a distortion strains the crystal by up to 0.3%, which is averaged out in the structure that is given."]}, "run_times": {"relaxation_and_ground_state": ["The learned potential PET-OMat, first guess at the structure, which DFT may not use (4 atoms): 9 s on 4 vCPUs (AMD EPYC).", "Our DFT code, r²SCAN single point, 6 runs (spin-polarised): from 6 s (4 atoms, 8×8×8 k-mesh, light settings) to 23 s (16 atoms, 128 k-points, light settings) on 4 vCPUs (Intel Xeon), summing to 78 s.", "Our DFT code, r²SCAN single point (8 atoms, 864 k-points, spin-polarised): 9 s on 16 vCPUs (Intel Xeon).", "Our DFT code, r²SCAN relaxation (4 atoms, 9×9×9 k-mesh, spin-polarised, 5 steps): 14 s on 4 vCPUs (Intel Xeon).", "Our DFT code, r²SCAN relaxation, 2 runs (spin-polarised, 5 steps): 7 s (8 atoms, 392 k-points) and 8 s (4 atoms, 16×16×16 k-mesh) on 16 vCPUs (AMD EPYC).", "Our DFT code, r²SCAN single point with band energies (8 atoms, 864 k-points, bands at 213 k-points, spin-polarised): 42 s on 16 vCPUs (Intel Xeon).", "Our DFT code, r²SCAN single point with density of states (8 atoms, 196 k-points, 1,568-point k-mesh for the density of states, spin-polarised): 17 s on 16 vCPUs (Intel Xeon).", "Our DFT code, r²SCAN+SOC single point with density of states (8 atoms, 196 k-points, 1,568-point k-mesh for the density of states): 32 s on 16 vCPUs (AMD EPYC).", "Together these used 37 vCPU-minutes."]}}